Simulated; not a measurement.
{"formula": "Ta3W(PO4)6", "space_group": "R3", "property": "orbital make-up of the electronic states", "method": {"name": "r²SCAN+U (U = 3 eV on W), with Löwdin's projections of the states", "program": "our DFT code", "known_error": "In our tests on eleven compounds of Cr to Ni, VASP's U, which acts on other orbitals than our DFT code's, gave the d states 1 to 9 points more of the valence edge, in one made the lowest empty state another band's, and moved the d states' centre up by up to 0.4 eV and the anion's p down by up to 0.6 in the five where those were compared, while another choice of orbitals often changes a share by 10 to 60% of itself."}, "notes": ["Our DFT code projects the states on free atoms' orbitals, made orthogonal by Löwdin's method, and our own script averages over energy, so counts and shares are approximate.", "A shell's centre is the mean energy of the middle 80% of its filled states, over all its element's atoms, and its marks are the means around their 10% and 90% points. Its count includes its share of the bonds, so a formally empty shell has one too.", "What a shell has below the lowest energy that is counted, as in the 2s bands of N, O and F, is left out, so its count can be short.", "Energies are from the valence-band top, and states are counted down to −12 eV. A shell may have gaps between its marks, so its centre is a mean and needn't be a level. Weight in a distant band can pull a mark far out, and the centre too.", "The U lowers the filled states of the shell that it acts on and raises the empty ones, so these figures depend on its size.", "The shares of the highest filled and the lowest empty state are means over any states that are degenerate with them. Those within 0.3 eV can differ, since a flatter band nearby can outweigh that state.", "The rest of the states lies in shells that aren't named, such as most elements' outer s, or in no orbital, as between the atoms. Most metals' empty p shells aren't projected on, so their neighbours' counts and shares take in part of that weight.", "These states are calculated without spin–orbit coupling, which would split Ta 5d and W 5d.", "The remaining notes are on the crystal's structure and ground state.", "The gap in r²SCAN+U may be too narrow, but a U on Mo or W can also open a gap in a crystal that is really a metal.", "The magnetic orders were compared without spin–orbit coupling, which is strong on W, and can change which is lowest.", "r²SCAN+U can choose the wrong magnetic order, or give one to a crystal that really has none."], "caution": "The crystal's structure or ground state is in some doubt; see the notes after the results.", "values": {"filled_shells": {"Ta 5d": {"electrons_per_atom": 2.3, "centre_eV": -7.25, "lower_mark_eV": -11.0, "upper_mark_eV": -4.4}, "W 5d": {"electrons_per_atom": 3.9, "centre_eV": -2.53, "lower_mark_eV": -7.8, "upper_mark_eV": 0.0}, "P 3p": {"electrons_per_atom": 1.0, "centre_eV": -7.76, "lower_mark_eV": -9.6, "upper_mark_eV": -4.6}, "O 2p": {"electrons_per_atom": 5.0, "centre_eV": -5.51, "lower_mark_eV": -9.3, "upper_mark_eV": -3.1}}, "shares_within_0.3_eV_of_the_valence_band_top_percent": {"W 5d": 68, "O 2p": 25, "P 3p": 3, "Ta 5d": 1, "the rest": 3}, "shares_within_0.3_eV_of_the_conduction_band_bottom_percent": {"Ta 5d": 70, "O 2p": 17, "P 3p": 6, "the rest": 6}, "shares_of_the_highest_filled_state_percent": {"W 5d": 68, "O 2p": 26, "P 3p": 3, "Ta 5d": 1, "the rest": 3}, "shares_of_the_lowest_empty_state_percent": {"Ta 5d": 71, "O 2p": 14, "P 3p": 8, "the rest": 7}, "other_spins_edge_below_the_valence_band_top_eV": 2.67, "other_spins_edge_above_the_conduction_band_bottom_eV": 0.02, "top_and_bottom_have_opposite_spins": false}, "structure": {"cell": {"a": 8.679, "c": 22.36}, "sites": [["Ta", "3a", 0, 0, 0], ["Ta", "3a", 0, 0, 0.2151], ["Ta", "3a", 0, 0, 0.4986], ["W", "3a", 0, 0, 0.7143], ["P", "9b", 0.0048, 0.7208, 0.1067], ["P", "9b", 0.0508, 0.3823, 0.2747], ["O", "9b", -0.004, 0.1867, 0.2622], ["O", "9b", 0.0213, 0.1949, 0.5513], ["O", "9b", 0.0509, 0.847, 0.0526], ["O", "9b", 0.0583, 0.8369, 0.7679], ["O", "9b", 0.1715, 0.444, 0.3277], ["O", "9b", 0.1494, 0.6604, 0.8299], ["O", "9b", 0.1762, 0.4576, 0.6185], ["O", "9b", 0.1611, 0.685, 0.1147]], "relaxed_in": "r²SCAN+U (U = 3 eV on W)", "starting_structure": "a guess, made by putting other elements into a known structure and scaling its cell"}, "ground_state": {"method": "r²SCAN+U", "program": "our DFT code", "energy_above_hull_meV_per_atom": 0, "magnetic_order": "ferromagnetic", "kind_of_order_is_decided_in_this_method": false}, "notes_on_the_results": {"notes": ["The remaining notes are on the crystal's structure and ground state.", "The magnetic order is undecided, since the lowest states are too close to rank with confidence. The spins lie 8.7 Å or more apart and hardly couple, so they would be paramagnetic at all but the lowest temperatures."]}, "run_times": {"this_property": ["Our DFT code, r²SCAN+U single point with density of states (34 atoms, 4×4×4 k-mesh, 8×8×8 k-mesh for the density of states, spin-polarised): 3.4 min on 16 vCPUs (AMD EPYC)."]}}